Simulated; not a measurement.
{"property": "adsorption energy", "adsorbate": "SiH3(NMe2)", "adsorbate_name": "(dimethylamino)silane", "adsorbate_formula": "C2H9NSi", "surface": "bare MgO(100)", "series": ["Adsorption of the dimethylaminosilanes on bare MgO(100), changing the number of amino groups", "Adsorption of the monoaminosilanes on bare MgO(100), changing the amino group", "Adsorption of SiH3(NMe2) on bare oxides, changing the oxide"], "definition": "The energy of the slab with one adsorbate, less those of the relaxed clean slab and the free adsorbate, so that a negative one means binding. It has no zero-point, thermal or spin–orbit term.", "method": "Plane-wave PAW DFT, with a dipole correction and Gaussian smearing of 0.01 eV, extrapolated to none. r²SCAN+rVV10 relaxed the slabs at a cutoff of 570 eV with the Γ point. rev-vdW-DF2, RPBE-D3, HSE06-D3 and ωB97M-V are self-consistent single points on those structures, at 510 eV (570 for ωB97M-V). D3 is the dftd3 library's, with zero damping for RPBE and Becke–Johnson damping for HSE06. The free adsorbate is in a box, at Γ, relaxed from a conformer that the learned potential OrbMol chose. The DFT code's cutoffs are the middle of a smooth edge, and its single points have its search for lower electronic states. The slab's runs have no spin, and that with the adsorbate was tested for a magnetic state.", "slab": "The slab was cut from the bulk crystal, with 3 planes, of which the lowest is held. Its back is bare and relaxed. Its cell has 48 Mg and 48 O, and one adsorbate on one side, which is 0.71 per nm².", "search": "The learned potential PET-MAD with D3 and another learned potential proposed poses from 240 starts and 48 further moves. DFT took a few steps in 10 trials, and went on to relax 2. The search was for the whole molecule, and didn't look for its reactions, whose products may lie much lower. Starts were put in contact, so a barrier may lie between the gas and a structure here.", "known_errors": "Against 25 measured energies of small molecules on bare MgO, TiO₂ and ZnO, r²SCAN+rVV10 passed our check. It missed them by 0.12 eV on average (20% of their mean), always binding too strongly, and changes between like cases by 0.08 eV (23%). The other methods' errors in the energies were 9% in rev-vdW-DF2, 17% in RPBE-D3, 24% in HSE06-D3 and 19% in ωB97M-V. None of those adsorbates had Si, so this case counts as unchecked. In 76 adsorptions of molecules on silicon and, less often, its oxide and nitride, mostly weak ones, the mean differences from our values corrected to CCSD(T) were 8% (0.05 eV) for r²SCAN+rVV10, 10% for rev-vdW-DF2, 12% for ωB97M-V, 15% for RPBE-D3 and 17% for HSE06-D3. In 70 random cases, two searches that were at least as thorough as this one differed by over 0.05 eV in five (by up to 1.2 eV, or about 50%), and in a sixth only one of them found a minimum with the molecule whole. So a lower structure is missed in a few per cent or more. In 25 cases, 1.3 to 2 times the area moved the energy by 0.02 eV on average (1%), and 0.19 at most. In 27 cases on nine crystalline faces, a slab half as thick again moved it by 0.01 eV on average (1%) and 0.08 at most, but on rutile TiO₂(110) the thickness moved it by up to 0.3 eV (12%).", "adsorption_energy_eV": {"r²SCAN+rVV10": -1.23, "rev-vdW-DF2": -0.86, "RPBE-D3": -1.14, "HSE06-D3": -1.54, "ωB97M-V": -1.17}, "agreement": "The 5 functionals agree on the sign. They span 0.68 eV, or 55% of r²SCAN+rVV10's value.", "log10_of_the_desorption_rate_per_s": {"about": "Only an estimate, which takes the binding energy for the barrier. Its prefactor of 1e16 per second is assumed, and could be off by two or three powers of ten. Each 0.1 eV of error in the energy is about another, and r²SCAN+rVV10 mostly binds too strongly, so the true rate is probably higher, and may lie outside the range. A reaction may come first.", "150 °C": {"r²SCAN+rVV10": 1, "range_over_the_functionals": [-2, 6]}, "300 °C": {"r²SCAN+rVV10": 5, "range_over_the_functionals": [2, 8]}}, "in_r²SCAN+rVV10": {"geometry": {"about": "A bond here is a distance within 0.4 Å of the sum of two covalent radii, or 0.3 Å with H.", "binding": "Its Si is bonded to 1 O of the surface; 2 of its H are each bonded to 1 Mg of the surface; its N is bonded to 1 Mg of the surface.", "bonds_to_the_surface": {"adsorbate Si (which had bonds to 3 H and 1 N) to surface O (which had bonds to 5 Mg)": {"ang": [1.72], "bond_index_ICOBI": [0.66]}, "adsorbate H (which had bonds to 1 Si) to surface Mg (which had bonds to 5 O)": {"ang": [2.01, 2.01], "bond_index_ICOBI": [0.05, 0.05]}, "adsorbate N (which had bonds to 2 C and 1 Si) to surface Mg (which had bonds to 5 O)": {"ang": [2.43], "bond_index_ICOBI": [0.08]}}, "height_of_its_lowest_Si_over_the_outermost_Mg_and_O_ang": 1.85, "its_most_changed_bonds_free_and_adsorbed_ang": {"Si–H": [[1.483, 1.572], [1.483, 1.572], [1.496, 1.533]], "Si–N": [[1.717, 1.791]], "C–N": [[1.45, 1.462], [1.45, 1.462]]}, "angles_free_and_adsorbed_deg": {"at its bonded N": [[112.9, 120.3, 120.3], [108.8, 122.1, 122.1]]}, "largest_move_in_the_slab_but_for_H_ang": {"Mg": 0.16}, "shortest_distance_to_its_periodic_images_ang": 7.57}, "parts_of_the_energy_eV": {"straining_the_slab": 0.48, "straining_the_adsorbate": 2.34, "joining_the_two_in_those_shapes": -4.05}, "rVV10's_term_within_the_whole_eV": -0.38, "bader_charges_e": {"net_on_the_adsorbate's_atoms": -0.07, "at_its_closest_bonds_before_and_after": {"adsorbate Si (which had bonds to 3 H and 1 N)": [2.9, 3.01], "surface O (which had bonds to 5 Mg)": [-1.74, -1.76], "adsorbate H (which had bonds to 1 Si)": [-0.7, -0.77], "adsorbate N (which had bonds to 2 C and 1 Si)": [-1.54, -1.51]}}, "dipole_of_the_free_adsorbate_debye": 1.03, "shift_of_the_vacuum_level_on_adsorption_eV": 0.23, "other_relaxed_structures": [{"binding": "Its N is bonded to 1 Mg of the surface.", "closest_bonds": ["adsorbate N (which had bonds to 2 C and 1 Si) to surface Mg (which had bonds to 5 O), 2.37 Å"], "energy_from_the_same_zero_eV": -0.86}], "structure": {"about": "In Å, from the slab's nearest atom, with z along the outward normal.", "cell_ang": [[11.866, 0.0, 0.0], [0.0, 11.866, 0.0], [0.0, 0.0, 25.0]], "adsorbate": ["Si -0.03 0.03 1.71", "H 1.08 1.14 1.81", "H -1.14 -1.08 1.81", "H 1.00 -1.01 2.19", "C -2.50 0.82 2.89", "N -1.22 1.22 2.31", "C -0.81 2.50 2.89", "H -3.26 1.57 2.66", "H -2.43 0.75 3.99", "H -2.81 -0.14 2.49", "H -1.55 3.27 2.66", "H -0.74 2.43 3.99", "H 0.15 2.81 2.49"], "nearest_atoms_of_the_slab": ["O 0.00 0.00 0.00", "Mg 1.54 1.57 -0.10", "Mg -1.57 -1.54 -0.10", "Mg -1.59 1.59 -0.06", "Mg 1.55 -1.55 -0.13", "O -3.00 0.02 -0.16", "O -0.02 3.00 -0.16", "O 2.96 0.00 -0.14", "O 0.00 -2.96 -0.14", "Mg -1.50 4.48 -0.17", "Mg -4.48 1.50 -0.17", "O -3.01 3.01 -0.12", "O 2.97 3.00 -0.13", "O -3.00 -2.97 -0.13", "Mg 1.47 4.48 -0.17", "Mg -4.48 -1.47 -0.17", "O 2.97 -2.97 -0.13"]}}, "orbital_levels_from_the_vacuum_eV": {"about": "A thin slab's edges differ from a thick crystal's, and may be those of either face. An empty level within 1.2 eV of the vacuum is left out.", "r²SCAN+rVV10": {"clean_slab_over_the_whole_zone": {"highest_filled": -5.45, "lowest_empty": -1.36}, "free_adsorbate": {"highest_filled": -5.36}, "with_the_adsorbate_on_the_mesh": {"highest_filled": -5.51, "lowest_empty": -1.51, "shares_of_those_on_the_adsorbate": [0.71, 0.06]}}, "HSE06": {"clean_slab_over_the_whole_zone": {"highest_filled": -6.1, "lowest_empty": -1.22}, "free_adsorbate": {"highest_filled": -6.06}, "with_the_adsorbate_on_the_mesh": {"highest_filled": -6.07, "lowest_empty": -1.38, "shares_of_those_on_the_adsorbate": [0.74, 0.06]}}}, "runs_below": "They are those on the slab with its adsorbate, and any that ran out of memory. The references' had like inputs, and are left out with their warnings. The first steps were stopped after six on purpose, which the DFT code can call a failure.", "run_times": ["relaxations with a learned potential, and not DFT (109 atoms): 32 s on one shared H100.", "search for poses with the learned potential PET-MAD-S 1.6.0 and D3 (109 atoms): 987 s on 16 vCPUs (Intel Xeon).", "r²SCAN+rVV10 first steps from several poses in the DFT code, 3 runs (109 atoms): 213 to 370 s each on 8 vCPUs (AMD EPYC).", "r²SCAN+rVV10 relaxation (109 atoms): 215 s on 8 vCPUs (AMD EPYC).", "r²SCAN+rVV10 single point, 2 runs (109 atoms): 119 to 258 s each on 8 vCPUs (AMD EPYC).", "rev-vdW-DF2 and RPBE single points (109 atoms): 59 s on 8 vCPUs (AMD EPYC).", "HSE06 single point (109 atoms): 20 s on one H200.", "ωB97M-V single point (109 atoms): 21 s on one H200."]}